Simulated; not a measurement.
{"formula": "Li2AuGe", "space_group": "F-43m", "property": "orbital make-up of the electronic states", "method": {"name": "r²SCAN, with Löwdin's projections of the states", "program": "our DFT code", "known_error": "In our tests on 61 crystals, our DFT code and VASP agreed within 0.05 eV on a centre and 1 point on a share nine times in ten, but another choice of orbitals often changes a share by 10 to 60% of itself, and typically moves a centre by 0.1 eV, or by 0.3 for an early metal's d and 0.7 for a metal's p."}, "notes": ["Our DFT code projects the states on free atoms' orbitals, made orthogonal by Löwdin's method, and our own script averages over energy, so counts and shares are approximate.", "A shell's centre is the mean energy of the middle 80% of its filled states, over all its element's atoms, and its marks are the means around their 10% and 90% points. Its count includes its share of the bonds, so a formally empty shell has one too.", "Energies are from the Fermi level, and states are counted down to −12 eV, or −17 for Ge 4s and Ge 4p. A shell may have gaps between its marks, so its centre is a mean and needn't be a level. Weight in a distant band can pull a mark far out, and the centre too.", "Densities of states are of both spins, and are converged to about 5%, except beside narrow peaks and in dips. Those at the Fermi level are averaged over about 0.1 eV, so beside a steep edge they take in its tail.", "The rest of the states lies in shells that aren't named, such as most elements' outer s, or in no orbital, as between the atoms. Most metals' empty p shells aren't projected on, so their neighbours' counts and shares take in part of that weight.", "These states are calculated without spin–orbit coupling, which would split Au 5d."], "structure": {"cell": {"a": 6.176}, "sites": [["Li", "4a", 0, 0, 0], ["Li", "4c", 0.25, 0.25, 0.25], ["Au", "4b", 0.5, 0.5, 0.5], ["Ge", "4d", 0.75, 0.75, 0.75]], "relaxed_in": "r²SCAN", "starting_structure": "a measured one from the Crystallography Open Database"}, "values": {"filled_shells": {"Au 5d": {"electrons_per_atom": 9.7, "centre_eV": -5.03, "lower_mark_eV": -5.8, "upper_mark_eV": -3.6}, "Ge 4s": {"electrons_per_atom": 1.6, "centre_eV": -8.68, "lower_mark_eV": -10.1, "upper_mark_eV": -2.8}, "Ge 4p": {"electrons_per_atom": 3.6, "centre_eV": -2.93, "lower_mark_eV": -5.8, "upper_mark_eV": -0.5}}, "states_at_the_fermi_level_per_eV_per_atom": 0.25, "mean_states_per_eV_per_atom_in_ranges_from_the_fermi_level": {"−1.5 to 0 eV": 0.31, "−0.3 to 0 eV": 0.27, "0 to 0.3 eV": 0.24, "0 to 1.5 eV": 0.15}, "shares_at_the_fermi_level_percent": {"Ge 4p": 66, "Au 5d": 12, "Ge 4s": 4, "the rest": 19}, "states_at_the_fermi_level_per_eV_per_atom_of_its_element": {"Au 5d": 0.12, "Ge 4s": 0.036, "Ge 4p": 0.65}}, "ground_state": {"method": "r²SCAN", "program": "our DFT code", "energy_above_hull_meV_per_atom": 0, "magnetic_order": "none"}, "notes_on_the_results": {"notes": ["Within 1.5 eV of the Fermi level the density of states, per eV and atom and averaged over about 0.1 eV, is highest (0.36) at the lower end of that range. Within 1.5 eV of the Fermi level it is lowest (0.059) at the upper end of that range."]}, "run_times": {"this_property": ["Our DFT code, r²SCAN single point with density of states (4 atoms, 10×10×10 k-mesh, 18×18×18 k-mesh for the density of states): 12 s on 4 vCPUs (AMD EPYC)."]}}